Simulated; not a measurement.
{"material": "amorphous SiO₂/largely crystalline HfO₂ with an oxide layer of 50% Tm and 50% Y", "family": "dipole layers between amorphous silica and largely crystalline hafnia", "design": {"dopant": "Y", "codopant": "Tm", "share": 50}, "added_cations_1e14_per_cm2": {"Tm": 3.63, "Y": 3.63}, "method": "Learned potentials made this structure. NEP89 quenched the two films, and PET-MAD relaxed them, and then, with every mass set to 25 u, melted the middle of the stack at 5000 K, held it at 3200 K for 4.5 ps, cooled it to 1400 K in 9 ps and then to 100 K, and relaxed it. r²SCAN in our DFT code at 500 eV (PAW, Γ point, dipole correction) then relaxed it for up to 12 steps, towards 0.12 eV/Å. Atoms tagged 0 stayed where the potentials put them, and those tagged 2 moved as one body. The undoped stacks' and crystalline oxides' values were calculated beforehand in our DFT code, with the same PAW files. A threshold shift is the vacuum step of a blank, which is the same stack with a layer of HfO₂, less this stack's. The learned potential is poor for open 4f shells, so it melted Lu in place of Tm, and only the DFT relaxation tells the two apart. There Tm is trivalent, with its 4f electrons held in the core, so their levels are left out of the gap.", "check_against_measurements": "This method missed its check: for six elements, differences between mean shifts were 0.32 V off, where 0.25 was allowed and predicting no change gives 0.44. That supports a large change's direction, and not its size. The other quantities are unchecked. No measured shift was compared for Tm. Measured with Y alone, in other stacks: −0.14 V for 0.1 nm of its oxide, and −0.22 V for 0.7 nm (Zheng et al., IEEE Transactions on Electron Devices, 2022).", "limits": "There is no silicon channel, gate metal or fixed charge, and the layer was put at the interface by hand. The potentials have no explicit long-range electrostatics. PET-MAD's energies favour large dipoles more than r²SCAN's do, so it probably exaggerates differences between layers. The slab's free faces can set its gap. The melt's height is fixed by an assumed volume for each oxide, which the added thickness mostly repeats.", "note": "This is one small glass. Its step scatters from glass to glass by 0.6 to 1.2 V, depending on the layer, so only the mean of many is a prediction. A state's shares are as our DFT code divides it among the atoms, and another division would give other shares.", "caution": "Some of these results are doubtful; see the notes after them.", "zero_of_the_shifts": "The blank only adds HfO₂ to HfO₂, which should shift nothing, yet its vacuum step lies 0.26 ± 0.05 V from that of the stack with no layer, for an unknown cause. So the zero of these shifts is unsure by about that much, and those from the blank were mostly more negative than the measured ones.", "threshold_shift_of_all_cells_V": {"mean": -0.305, "standard_error": 0.077, "cells": 127, "mean_from_the_stack_with_no_layer": -0.043}, "r2SCAN": {"vacuum_step_hafnia_less_silica_eV": -2.221, "slab_gap_eV": 4.183, "highest_filled_state_shares": {"O": 0.95, "Si": 0.02, "Hf": 0.0, "Tm": 0.01, "Y": 0.01}, "lowest_empty_state_shares": {"O": 0.39, "Si": 0.0, "Hf": 0.61, "Tm": 0.0, "Y": 0.0}, "threshold_shift_V": 1.076, "largest_force_left_eV_per_angstrom": 0.104, "dopants": {"Tm": {"effective_coordination_number": 5.31, "oxygen_bond_angstrom": 2.222, "share_of_its_oxygens_on_Si": 0.38, "share_of_its_oxygens_on_Hf": 0.71}, "Y": {"effective_coordination_number": 5.19, "oxygen_bond_angstrom": 2.235, "share_of_its_oxygens_on_Si": 0.4, "share_of_its_oxygens_on_Hf": 0.6}}, "Si_O_Si_bridges": 42, "oxygens_on_one_Si": 12, "O_O_bonds": 0}, "structure_from_the_learned_potentials": {"cell_angstrom": [10.5, 10.5, 29.0], "elements": "O O O O O O O O O Si O O Si Si O Si Si Si O O O O O O O Si O O O O O Si O O O O O O O O O O Si Si Si O Si O O O Si O O O Si Si O O Si Si Si O Si O Si Si O O Si O Si Si O Hf O O Hf Hf Hf O O Hf Hf O O O O Hf O O O O Hf Hf Hf Hf Hf O O O O Hf Hf O O O Hf O Hf O O O Hf Hf O O Hf O O Hf O Hf O O O Hf Hf O O O O O O Hf O O O O O O O O O O O Tm O O Y Tm O Y Tm O O O O Tm O Y O O Y O", "tags": "01101110110101000101001000100111001000011100110111111101000100000100111121112212122111121122111111222112222212221121222222121221111122122212111111111111111111111111", "positions_angstrom": [[2.528, 2.356, 7.69], [2.664, 7.916, 10.923], [9.166, 9.709, 10.765], [9.384, 2.866, 5.417], [4.142, 2.214, 10.342], [0.362, 5.977, 11.763], [10.128, 8.717, 13.024], [5.701, 1.542, 8.075], [1.482, 1.935, 9.886], [2.444, 8.548, 9.485], [9.777, 0.232, 5.686], [10.199, 7.638, 9.792], [1.121, 2.605, 8.464], [8.894, 8.731, 12.049], [4.651, 5.591, 5.147], [5.046, 5.304, 8.301], [5.757, 1.38, 6.462], [10.138, 9.243, 9.534], [10.267, 6.33, 7.502], [7.384, 1.559, 13.005], [6.161, 8.542, 7.804], [0.676, 4.146, 8.307], [2.606, 9.286, 13.84], [8.3, 8.687, 6.135], [2.06, 7.514, 8.288], [2.782, 2.344, 6.071], [2.948, 0.587, 11.925], [6.246, 7.569, 5.361], [6.214, 5.723, 7.269], [6.037, 8.56, 10.463], [1.215, 9.66, 9.549], [9.738, 6.403, 10.75], [2.756, 3.814, 5.383], [6.211, 10.37, 5.988], [6.906, 2.242, 10.49], [10.495, 1.789, 7.622], [9.468, 9.701, 8.141], [2.093, 6.323, 5.978], [4.251, 1.66, 5.849], [3.896, 9.152, 9.004], [1.836, 2.883, 12.086], [5.017, 9.611, 12.695], [6.706, 8.83, 6.307], [8.045, 3.649, 6.003], [3.617, 10.36, 13.208], [7.375, 4.117, 12.34], [3.29, 5.213, 5.966], [5.75, 7.04, 12.761], [0.473, 1.631, 14.017], [4.835, 6.647, 9.183], [2.662, 1.93, 11.026], [5.534, 4.03, 9.147], [7.414, 9.088, 12.702], [0.439, 4.097, 13.824], [1.117, 7.121, 7.016], [7.799, 2.637, 11.887], [1.428, 1.684, 5.422], [7.371, 4.934, 5.175], [9.78, 4.975, 8.268], [0.358, 2.734, 12.837], [6.162, 5.963, 5.664], [6.855, 2.518, 6.026], [9.676, 9.382, 6.57], [8.59, 4.231, 7.443], [10.389, 1.69, 5.99], [5.232, 8.226, 9.083], [3.717, 4.89, 7.496], [0.492, 8.458, 6.325], [5.953, 8.431, 12.057], [9.195, 5.258, 9.747], [5.584, 2.446, 9.512], [0.218, 5.407, 14.772], [3.478, 9.179, 23.853], [4.56, 1.302, 16.363], [1.678, 5.564, 18.247], [3.473, 10.115, 16.576], [1.729, 2.778, 23.423], [1.729, 8.027, 23.42], [10.466, 4.337, 18.404], [6.981, 6.738, 23.789], [5.191, 5.728, 18.016], [3.478, 5.363, 22.322], [5.229, 8.026, 23.421], [1.633, 0.256, 18.35], [5.117, 0.434, 18.253], [3.427, 2.817, 19.665], [6.952, 2.979, 19.934], [10.482, 0.113, 22.322], [10.338, 8.692, 16.589], [3.26, 2.828, 16.052], [10.477, 3.929, 23.846], [5.228, 9.493, 22.033], [1.634, 1.759, 19.71], [7.001, 9.981, 17.846], [5.06, 6.837, 19.767], [10.442, 9.567, 18.424], [5.262, 1.846, 19.725], [5.422, 8.37, 18.341], [10.48, 6.739, 23.789], [3.48, 1.489, 23.795], [1.73, 4.242, 22.031], [5.535, 7.17, 16.549], [3.456, 9.623, 18.634], [8.731, 9.497, 22.029], [1.731, 1.516, 21.841], [8.732, 6.768, 21.835], [8.729, 2.776, 23.416], [10.48, 9.18, 23.847], [8.723, 1.774, 19.667], [6.976, 3.927, 23.842], [5.226, 1.514, 21.835], [6.98, 1.487, 23.786], [8.843, 6.922, 19.748], [1.786, 6.928, 19.681], [5.229, 6.765, 21.837], [6.986, 8.665, 16.157], [5.227, 2.777, 23.416], [8.728, 4.246, 22.028], [8.734, 1.517, 21.833], [10.478, 5.362, 22.321], [1.732, 6.764, 21.838], [6.979, 0.111, 22.32], [10.381, 0.383, 20.187], [3.479, 3.93, 23.849], [8.786, 3.162, 18.083], [6.978, 5.362, 22.321], [3.479, 0.112, 22.326], [8.29, 8.411, 18.502], [8.836, 0.409, 18.061], [6.862, 5.949, 15.718], [6.982, 5.938, 20.068], [3.467, 0.37, 20.228], [1.732, 9.491, 22.029], [8.73, 8.029, 23.417], [6.995, 0.37, 20.002], [3.479, 6.738, 23.793], [10.479, 1.488, 23.792], [5.226, 4.244, 22.026], [3.523, 5.582, 20.155], [6.98, 9.178, 23.846], [4.437, 0.822, 14.294], [1.357, 2.888, 17.901], [10.432, 5.599, 20.156], [1.963, 8.279, 18.098], [3.829, 7.202, 15.802], [6.579, 0.145, 14.109], [8.509, 7.124, 11.636], [0.255, 4.596, 16.212], [1.475, 7.623, 12.626], [8.72, 7.311, 16.375], [6.527, 0.742, 16.158], [7.38, 5.825, 13.454], [1.193, 2.699, 15.684], [10.466, 2.937, 19.99], [8.882, 5.829, 18.021], [3.494, 8.114, 20.049], [0.042, 8.113, 19.826], [7.007, 4.307, 18.244], [5.35, 2.918, 17.807], [3.401, 4.17, 17.95], [1.359, 6.544, 14.628], [9.289, 6.15, 14.611], [2.048, 8.393, 15.842], [9.508, 2.657, 11.89]]}, "structure_after_r2SCAN": {"cell_angstrom": [10.5, 10.5, 29.0], "elements": "O O O O O O O O O Si O O Si Si O Si Si Si O O O O O O O Si O O O O O Si O O O O O O O O O O Si Si Si O Si O O O Si O O O Si Si O O Si Si Si O Si O Si Si O O Si O Si Si O Hf O O Hf Hf Hf O O Hf Hf O O O O Hf O O O O Hf Hf Hf Hf Hf O O O O Hf Hf O O O Hf O Hf O O O Hf Hf O O Hf O O Hf O Hf O O O Hf Hf O O O O O O Hf O O O O O O O O O O O Tm O O Y Tm O Y Tm O O O O Tm O Y O O Y O", "tags": "01101110110101000101001000100111001000011100110111111101000100000100111121112212122111121122111111222112222212221121222222121221111122122212111111111111111111111111", "positions_angstrom": [[2.528, 2.356, 7.69], [2.693, 7.951, 10.881], [9.097, 9.732, 10.743], [9.384, 2.866, 5.417], [4.113, 2.299, 10.304], [0.222, 5.966, 11.766], [10.035, 8.691, 12.973], [5.701, 1.542, 8.075], [1.427, 1.944, 9.878], [2.433, 8.583, 9.448], [9.777, 0.232, 5.686], [10.205, 7.665, 9.843], [1.121, 2.605, 8.464], [8.784, 8.744, 12.013], [4.651, 5.591, 5.147], [5.046, 5.304, 8.301], [5.757, 1.38, 6.462], [10.114, 9.267, 9.547], [10.267, 6.33, 7.502], [7.451, 1.512, 12.952], [6.161, 8.542, 7.804], [0.676, 4.146, 8.307], [2.41, 9.39, 13.637], [8.3, 8.687, 6.135], [2.06, 7.514, 8.288], [2.782, 2.344, 6.071], [2.841, 0.647, 11.77], [6.246, 7.569, 5.361], [6.214, 5.723, 7.269], [5.976, 8.662, 10.416], [1.193, 9.677, 9.546], [9.628, 6.426, 10.731], [2.756, 3.814, 5.383], [6.211, 10.37, 5.988], [6.88, 2.214, 10.454], [10.495, 1.789, 7.622], [9.468, 9.701, 8.141], [2.093, 6.323, 5.978], [4.251, 1.66, 5.849], [3.868, 9.184, 8.93], [1.816, 3.042, 12.0], [4.896, 9.682, 12.646], [6.706, 8.83, 6.307], [8.045, 3.649, 6.003], [3.465, 10.436, 13.058], [7.296, 4.064, 12.326], [3.29, 5.213, 5.966], [5.525, 7.099, 12.627], [0.418, 1.694, 13.804], [4.83, 6.66, 9.177], [2.63, 2.034, 10.966], [5.561, 4.046, 9.146], [7.298, 9.089, 12.683], [0.182, 4.163, 13.716], [1.117, 7.121, 7.016], [7.779, 2.612, 11.823], [1.428, 1.684, 5.422], [7.371, 4.934, 5.175], [9.78, 4.975, 8.268], [0.299, 2.836, 12.669], [6.162, 5.963, 5.664], [6.855, 2.518, 6.026], [9.676, 9.382, 6.57], [8.59, 4.231, 7.443], [10.389, 1.69, 5.99], [5.194, 8.246, 9.047], [3.717, 4.89, 7.496], [0.492, 8.458, 6.325], [5.834, 8.508, 11.995], [9.134, 5.285, 9.712], [5.57, 2.459, 9.483], [-0.134, 5.532, 14.589], [2.97, 9.59, 23.561], [4.132, 1.623, 16.077], [1.19, 5.961, 17.951], [2.977, 10.477, 16.291], [1.221, 3.19, 23.131], [1.222, 8.439, 23.128], [10.002, 4.702, 18.154], [6.473, 7.149, 23.497], [4.674, 6.111, 17.741], [2.97, 5.775, 22.03], [4.721, 8.438, 23.129], [1.114, 0.676, 17.998], [4.604, 0.807, 17.999], [2.979, 3.215, 19.404], [6.474, 3.378, 19.613], [9.974, 0.525, 22.03], [9.862, 9.087, 16.29], [2.789, 3.099, 15.813], [9.969, 4.34, 23.554], [4.72, 9.905, 21.741], [1.163, 2.129, 19.441], [6.525, 10.36, 17.638], [4.562, 7.222, 19.472], [9.957, 9.946, 18.138], [4.79, 2.268, 19.424], [4.973, 8.746, 18.038], [9.972, 7.151, 23.497], [2.972, 1.9, 23.503], [1.222, 4.654, 21.739], [5.102, 7.533, 16.276], [2.946, 10.016, 18.339], [8.223, 9.909, 21.737], [1.223, 1.927, 21.549], [8.224, 7.18, 21.543], [8.221, 3.188, 23.124], [9.972, 9.592, 23.555], [8.245, 2.181, 19.377], [6.468, 4.338, 23.55], [4.718, 1.926, 21.543], [6.472, 1.899, 23.494], [8.361, 7.299, 19.455], [1.294, 7.313, 19.388], [4.721, 7.177, 21.545], [6.563, 9.021, 15.8], [4.719, 3.188, 23.124], [8.22, 4.657, 21.736], [8.227, 1.929, 21.541], [9.97, 5.774, 22.029], [1.224, 7.176, 21.545], [6.471, 0.522, 22.028], [9.908, 0.766, 19.9], [2.971, 4.341, 23.556], [8.322, 3.537, 17.798], [6.47, 5.774, 22.028], [2.971, 0.523, 22.034], [7.809, 8.77, 18.192], [8.371, 0.785, 17.795], [6.465, 6.196, 15.626], [6.492, 6.332, 19.762], [2.904, 0.756, 19.933], [1.224, 9.903, 21.737], [8.222, 8.441, 23.125], [6.504, 0.748, 19.703], [2.971, 7.149, 23.5], [9.971, 1.899, 23.5], [4.719, 4.655, 21.734], [3.014, 5.986, 19.871], [6.472, 9.59, 23.554], [4.222, 0.985, 14.094], [0.955, 3.289, 17.739], [9.949, 5.993, 19.884], [1.451, 8.675, 17.819], [3.413, 7.548, 15.526], [6.394, 0.216, 14.073], [8.369, 7.155, 11.551], [-0.215, 4.738, 16.022], [1.416, 7.598, 12.496], [8.306, 7.639, 16.069], [6.14, 1.1, 16.017], [7.061, 5.814, 13.344], [0.728, 2.8, 15.572], [9.968, 3.318, 19.739], [8.464, 6.21, 17.738], [3.011, 8.51, 19.739], [-0.453, 8.496, 19.536], [6.535, 4.722, 17.87], [4.887, 3.301, 17.495], [2.921, 4.536, 17.662], [1.009, 6.667, 14.553], [8.929, 6.277, 14.423], [1.556, 8.697, 15.571], [9.471, 2.716, 11.706]]}, "notes_on_the_results": {"known_limit": "Where our DFT code holds a lanthanide's 4f shell in the core, it uses pslibrary's PAW files with an added f projector. That projector was set by agreement with VASP, so a repeat in VASP isn't wholly independent. "}, "run_times": ["melt and quench of 2 cells with the learned potential PET-MAD, 64 runs (164 atoms): 2,358 to 5,002 s each on 4 vCPUs (AMD EPYC, Intel Xeon).", "r²SCAN relaxation in our DFT code, 128 runs (164 atoms): 153 to 1,364 s each on 16 vCPUs (AMD EPYC, Intel Xeon).", "HSE06 single point in our DFT code, 4 runs (164 atoms): 832 to 1,126 s each on 16 vCPUs (AMD EPYC, Intel Xeon)."]}